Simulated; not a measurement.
{"formula": "Li2InSbBr6", "space_group": "R-3", "property": "refractive index and optical absorption", "method": {"name": "r²SCAN+rVV10 by independent particles, moved to HSE06's gap, without excitons, local fields, phonons or spin–orbit coupling", "program": "dft", "known_error": "In our tests on 54 crystals with direct gaps over 1.2 eV, it missed the refractive index measured below the gap by 3% on average, while Abbe numbers were about a quarter too high, and absorption near the edge was often only half the measured."}, "notes": ["The onsets share the error of HSE06's gap. In our tests on 31 oxides and halides of Zn, Cd, Ga, In, Ge, Sn or Sb, HSE06's gap was nearly always narrower than the measured one, by 0.55 eV on average.", "The remaining notes are on the crystal's structure and ground state.", "The gap of a halide in r²SCAN+rVV10 is typically 25 to 35% too narrow, by our tests.", "With spin–orbit coupling a gap in r²SCAN+rVV10 is usually too narrow, so it needn't be nearer the real one than the gap without."], "caution": "Some of these results are doubtful; see the notes after them.", "structure": {"cell": {"a": 6.868, "c": 23.082}, "sites": [["Li", "6c", 0, 0, 0.169], ["In", "3a", 0, 0, 0], ["Sb", "3b", 0, 0, 0.5], ["Br", "18f", -0.0048, 0.3369, 0.5679]], "relaxed_in": "r²SCAN+rVV10", "starting_structure": "a calculated one from the Alexandria database"}, "values": {"refractive_index_at_long_wavelengths": 2.19, "electronic_permittivity": 4.78, "refractive_index_at_589_nm": 2.39, "refractive_index_at_589_nm_by_polarisation": {"across c": 2.37, "along c": 2.45}, "birefringence_at_long_wavelengths": 0.054, "birefringence_at_589_nm": 0.078, "abbe_number": null, "onset_of_direct_absorption_at_1_per_μm_eV": 2.55, "onset_above_band_gap_eV": 0.11, "onset_of_direct_absorption_at_10_per_μm_eV": 3.03, "direct_absorption_at_589_nm_per_μm": 0, "efficiency_of_an_ideal_solar_cell_0.5_μm_thick_by_direct_absorption_percent": 11.1}, "ground_state": {"method": "r²SCAN+rVV10", "program": "dft", "energy_above_hull_meV_per_atom": 110, "magnetic_order": "none"}, "notes_on_the_results": {"notes": ["Every transition is moved up by 0.35 eV, which makes the least direct gap 2.51 eV, as in HSE06. The band gap in HSE06 is 2.44 eV, and without phonons nothing is absorbed between the two.", "The transition across r²SCAN+rVV10's least direct gap, at Γ, is allowed: its Kane energy 2|p|²/m is 1.56 eV, as a mean over polarisations (0.00 across c and 4.7 along c). Another strong transition lies only 0.03 eV higher, and isn't counted.", "The polarisations' onsets lie close together: their spread, from where one reaches 1 per μm to where all do, is 0.02 eV.", "Up to 10 eV, the mean ε₂, smoothed by 0.1 eV, has peaks of 5.5 at 3.6 eV, 8.1 at 5.3 eV and 5.1 at 9.4 eV.", "The mean index rises by 0.3157 from 656 to 486 nm, for an Abbe number of 4.4, which doesn't count, since the crystal absorbs at or near those wavelengths.", "Sunlight (AM1.5G) offers 7.0 mA/cm² above the band gap of 2.44 eV, of which a film 500 nm thick on a mirror, with no reflection at its front, absorbs 5.6 by direct transitions. With only the radiative loss of a perfect absorber with that gap, a film's efficiency would be 11.1%.", "Spin–orbit coupling, which is left out, narrows the least direct gap by 0.28 eV, and may move the onsets by as much."]}, "run_times": {"this_property": ["HSE06 single point (10 atoms, 32 k-points): 10 s on 16 vCPUs (Intel Xeon).", "r²SCAN+rVV10 single point with independent-particle optics (10 atoms, 4×4×4 k-mesh, 93 bands, k·p interpolation between the k-points): 54 s on 4 vCPUs (Intel Xeon).", "r²SCAN+rVV10 single point with independent-particle optics (10 atoms, 4×4×4 k-mesh, 1 k-point for the optics, 20 empty bands): 44 s on 4 vCPUs (Intel Xeon).", "Together these used 9.2 vCPU-minutes."]}}